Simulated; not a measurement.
{"formula": "Pb5(PO4)3Cl", "space_group": "P6_3/m", "property": "relaxed structure and ground state", "method": {"name": "r²SCAN0", "program": "dft", "in_general": "The crystal is relaxed with density functional theory in a plane-wave PAW code, using r²SCAN0, a hybrid of r²SCAN with a quarter of exact exchange, with spin. DFT starts from a learned potential's guess (PET-MAD or PET-OMat) where that lies near the starting structure, and from the starting structure too where the guess goes far. A few collinear magnetic orders are tried wherever a moment survives, and the relaxation keeps the starting symmetry unless such an order lowers it. All this is at 0 K, for perfectly ordered crystals, without zero-point energy, spin–orbit coupling, a Hubbard U or long-range dispersion forces. Here r²SCAN relaxes each crystal first and searches its magnetic orders. r²SCAN0 then relaxes it again on a coarser k-mesh, and its energy is corrected to the usual mesh by the change that r²SCAN shows between the two. In HSE06, where we tested it, that leaves an error of about 2 meV per atom in an insulator, and up to 20 in a metal. Where both functionals give a crystal no moments and a gap of over 0.15 eV, and r²SCAN shows that the coarser mesh displaces its structure, that is corrected in the same way.", "caveats": ["Spin–orbit coupling, which is left out, may narrow this gap. In our tests on 186 insulators with lead, pooled over methods from PBE and r²SCAN to hybrids and G₀W₀, it took 0.3 eV off the gap in the median, and up to 1.4."]}, "values": {"volume_Å3_per_atom": 15.07, "density_g_per_cm3": 7.12, "formation_energy_eV_per_atom": -2.057, "band_gap_eV": 5.62, "least_direct_gap_eV": 5.85, "magnetic_order": "none"}, "structure": {"cell": {"a": 10.011, "c": 7.293}, "sites": [["Pb", "4f", "1/3", "2/3", 0.0064], ["Pb", "6h", 0.2592, 0.0145, 0.25], ["P", "6h", 0.4125, 0.3792, 0.25], ["O", "6h", 0.1402, 0.6507, 0.25], ["O", "6h", 0.5284, 0.1199, 0.25], ["O", "12i", 0.088, 0.362, 0.5808], ["Cl", "2b", 0, 0, 0]], "relaxed_in": "r²SCAN0", "starting_structure": "a measured one from the Crystallography Open Database", "before_relaxation": {"space_group": "P6_3/m", "cell": {"a": 10.002, "c": 7.341}, "sites": [["Pb", "4f", "1/3", "2/3", 0.0048], ["Pb", "6h", 0.2547, 0.006, 0.25], ["P", "6h", 0.4104, 0.3785, 0.25], ["O", "6h", 0.1437, 0.6554, 0.25], ["O", "6h", 0.5248, 0.1154, 0.25], ["O", "12i", 0.0866, 0.3616, 0.5802], ["Cl", "2b", 0, 0, 0]]}}, "measured": ["Measured at an unlisted temperature: a = 10.002 Å and c = 7.341 Å (Mills et al., American Mineralogist 97, 415, 2012; COD 9016900). The relaxed volume is 0.5% smaller. In the measured cell, the relaxed fractional coordinates put every atom within 0.08 Å of its measured place."], "notes_on_the_results": {"notes": ["Relaxed Pb₅(PO₄)₃Cl: space group P6_3/m, 42 atoms in the primitive cell, 15.07 Å³ per atom, 7.12 g/cm³", "Neighbours: Pb1 has 9 O (3 at 2.57, 3 at 2.65 and 3 at 2.87 Å). Pb2 has 5 O (1 at 2.35, 2 at 2.58 and 2 at 2.65 Å) and 2 Cl at 3.11 Å. P has 4 O (1 at 1.52, 2 at 1.53 and 1 at 1.55 Å). O1 has 1 P at 1.52 Å and 2 Pb at 2.57 Å. O2 has 1 P at 1.55 Å and 3 Pb (1 at 2.35 and 2 at 2.65 Å). O3 has 1 P at 1.53 Å and 3 Pb (1 at 2.58, 1 at 2.65 and 1 at 2.87 Å). Cl has 6 Pb at 3.11 Å. The shortest Pb–P distance is 3.18 Å and Pb–Pb 3.55 Å.", "Formation energy: −2.057 eV per atom, from fcc Pb (space group Fm-3m), black P (space group Cmce; measured enthalpies usually start from red P or else from white P, which lies higher), O₂ molecules and Cl₂ molecules.", "Magnetism: no moments.", "r²SCAN had relaxed the crystal to 15.20 Å³ per atom.", "Band gap (r²SCAN0): 5.62 eV, indirect, from a point near k = (0, 0, 0.39) to Γ. The least direct gap is 5.85 eV, at a point near k = (0, 0, 0.11). Spin–orbit coupling, which is left out, may narrow this gap. In our tests on 186 insulators with lead, pooled over methods from PBE and r²SCAN to hybrids and G₀W₀, it took 0.3 eV off the gap in the median, and up to 1.4. On this structure r²SCAN's gap is 3.86 eV, and its least direct gap is 4.08 eV. Here k is in the reciprocal axes of the conventional cell."]}, "run_times": {"this_calculation": ["The learned potential PET-MAD, first guess at the structure, which DFT may not use (42 atoms): 20 s on 4 vCPUs (AMD EPYC).", "r²SCAN single point, 2 runs (42 atoms): 13 s (80 k-points) and 25 s (36 k-points, spin-polarised) on 16 vCPUs.", "r²SCAN single point (42 atoms, 12 k-points): 9 s on 4 vCPUs (AMD EPYC).", "r²SCAN relaxation, 2 runs (42 atoms): 14 s (80 k-points, 2 steps) and 24 s (36 k-points, 6 steps) on 16 vCPUs.", "r²SCAN0 relaxation (42 atoms, 12 k-points, 8 steps): 4.2 min on 16 vCPUs (Intel Xeon).", "r²SCAN single point with band energies, 2 runs (42 atoms, 36 k-points): 14 s (bands at 15 k-points) and 26 s (bands at 29 k-points) on 16 vCPUs (Intel Xeon).", "r²SCAN0 single point with band energies (42 atoms, 12 k-points, bands at 2 k-points): 71 s on 16 vCPUs (AMD EPYC).", "Together these used 2.0 vCPU-hours."]}}